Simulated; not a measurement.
{"formula": "La4Co3CrO12", "space_group": "P-1", "property": "Bader charges", "method": {"name": "r²SCAN+U (U = 2.3 eV on Co and 1 eV on Cr), with Bader's analysis of the density", "program": "our DFT code", "known_error": "In our tests on over 100 crystals, our DFT code's and VASP's mean charges of an element differed by 0.01 e in the median, and by about 0.3 e at most, in perchlorates, where our DFT code's match a calculation with all the electrons."}, "notes": ["A Bader charge is not an oxidation state: in a salt it's usually smaller, and in an alloy it also counts how the atoms share the space.", "Our own script averages the atoms' charges, and gives any maximum of the density on a bond between two like atoms of a non-metal or metalloid to those atoms.", "The remaining notes are on the crystal's structure and ground state.", "In our tests on oxides, the gap in r²SCAN with a U missed measured ones by 0.5 eV on average, and was about as often too wide as too narrow.", "r²SCAN+U can choose the wrong magnetic order, or give one to a crystal that really has none."], "structure": {"cell": {"a": 5.409, "b": 5.462, "c": 7.669, "alpha": 89.95, "beta": 89.92, "gamma": 89.97}, "sites": [["La", "2i", -0.0155, 0.4957, 0.2477], ["La", "2i", 0.5169, -0.0026, 0.7518], ["Co", "1a", 0, 0, 0], ["Co", "1b", 0, 0, 0.5], ["Co", "1e", 0.5, 0.5, 0], ["Cr", "1h", 0.5, 0.5, 0.5], ["O", "2i", 0.0061, 0.9372, 0.2488], ["O", "2i", 0.2226, 0.271, 0.4677], ["O", "2i", 0.2671, 0.7674, 0.9659], ["O", "2i", 0.272, 0.7778, 0.5328], ["O", "2i", 0.2326, 0.267, 0.033], ["O", "2i", 0.5033, 0.5603, 0.2463]], "relaxed_in": "r²SCAN+U (U = 2.3 eV on Co and 1 eV on Cr)", "starting_structure": "a guess, made by putting other elements into another crystal's structure, and relaxing or resizing it with learned potentials"}, "values": {"mean_charges_e": {"La": 2.15, "Co": 1.56, "Cr": 1.85, "O": -1.26}, "mean_basin_volumes_Å3": {"La": 16.8, "Co": 7.1, "Cr": 7.2, "O": 10.9}}, "ground_state": {"method": "r²SCAN+U", "program": "our DFT code", "energy_above_hull_meV_per_atom": 0, "magnetic_order": "ferromagnetic"}, "run_times": {"this_property": ["Our DFT code, r²SCAN+U single point with Bader charges (20 atoms, 180 k-points, spin-polarised): 1.9 min on 16 vCPUs (AMD EPYC)."]}}